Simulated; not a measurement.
{"step": "Ru(acac)2* → Ru(CH3C(O)CC(CH3)O)(acac)* + H*", "abbreviations": {"acac": "acetylacetonate, C5H7O2"}, "face": "CsCl-type RuSi(110)", "about": "Part of a network of reactions for the thermal atomic layer deposition of RuSi on itself. The slab was cut from the crystal at rev-vdW-DF2's lattice (a = 2.931 Å), and is 6.3 Å thick, with its lowest 50% of atoms held and Ru and Si outermost. In rev-vdW-DF2 it had the lowest surface energy of 8 endings of 5 low-index faces that aren't polar, each in its smallest cell, at chemical potentials midway between those of the film's equilibria with its two neighbouring solids. In rev-vdW-DF2's tests of this slab with Cl, CO and an adatom, a finer k-mesh than the energies' moved an energy of adsorption by up to 0.03 eV (1.5%), a wider cell (where the site was the same) by 0.02 eV (1.1%), and more held layers by 0.04 eV (2.2%), where the percentages are of those energies' mean size. The film is taken to be this form of the crystal, though it may grow in another, or be amorphous.", "method": "Plane-wave PAW DFT in our DFT code. rev-vdW-DF2 made the structures and vibrations, from starts that learned potentials proposed, and r²SCAN+rVV10, optB88-vdW and RPBE are single points on those structures. optB88-vdW is close kin to rev-vdW-DF2, so their agreement shows little, and RPBE has no dispersion, so it binds large fragments too weakly. A star marks what is adsorbed. Each fragment is alone in its cell on a clean face, where a film that grows is crowded and rough. Energies are electronic, with no zero-point energy unless they say so. The slab is Ru56Si56, with its lowest 56 atoms held, in a cell of 1.70 nm² by 25 Å, with a dipole correction. Its k-mesh is 2×2 shifted for structures and 3×3 for energies, which are extrapolated from a Gaussian smearing of 0.2 eV. Each energy had a search for lower electronic states. rev-vdW-DF2's also tested for a magnet, and the other methods have spin only where it found one. Wavenumbers are with the slab held still, so by the reduced mass the stretch of a bond to one of its atoms is too low, by up to about half where that atom is much the lighter. Reactants and products are each at their lowest found, and apart, from runs that aren't among those timed here. Atoms count as bonded within 1.22 times the sum of their covalent radii plus 0.1 Å, and hollows of different stacking aren't told apart.", "search": "The learned potential PET-MAD began 18 scans and 40 guesses with the bonds half made, and refined the lowest, which it also tried at 24 other places. Another learned potential climbed from 32 copies of the lowest tops. DFT tried 2 of the lowest paths, and a lower one may exist. Moves between sites and conformers are taken to be faster than the step. One calculator jumped between all these structures, which is the likely cause of any warning on its trajectory's energy.", "known_errors": ["Against 15 barriers of small molecules on Ru, Rh, Ir and NiAl, derived from measurements (three are those of functionals that match molecular beams, one of them RPBE), the mean absolute error was 0.41 eV (46% of the mean size) in rev-vdW-DF2, 0.50 (55%) in r²SCAN+rVV10, 0.35 (39%) in optB88-vdW and 0.16 (18%) in RPBE. On average rev-vdW-DF2 put the 7 from the gas 0.56 eV (77%) too low, the 5 splittings on the surface 0.29 eV (31%) too low and the 3 recombinations 0.28 eV (22%) too high. In rev-vdW-DF2, 29 differences between them of over 0.2 eV (0.87 on average) were 58% off, and 86% had the right sign. So rev-vdW-DF2 missed our pass mark (0.2 eV and 25%, with differences under 50% off and 85% right in sign). RPBE met it. Trends between faces are barely tested. No measured case had a halogen, a precursor or a large ligand, or was on Mo or a silicide.", "In all 26 whole reactions that were checked against tabulated enthalpies (of metal halides, carbonyls and RuO₄), all four methods put the way from the gaseous precursor to the film too far uphill, by a mean 1.6 to 1.9 eV a molecule (47% to 57% of the mean size). Their spread doesn't show this error, and how it's shared among the steps is unknown.", "A random 162 steps were searched again on PET-MAD alone, about three times as hard and from another seed. In rev-vdW-DF2 its top was over 0.1 eV lower (about 14% of a typical barrier) in 24, and that much higher in 11. Only 10 of the lower ones were converged saddles that lead to the products, and those were at most 0.5 eV lower.", "As a test of the program alone, VASP made r²SCAN+rVV10 single points on the same structures for 1099 steps of smaller fragments without spin. Its barriers differed from our DFT code's by a mean 0.004 eV (0.6% of their mean size), and by at most 0.03."], "outcome": "The top is a saddle that was converged on DFT's forces, with a negative curvature along its mode. DFT relaxations from its two sides gave the structures before and after it. Those could stop at 0.05 eV/Å, so either may be a shelf and no true minimum.", "top_above_the_reactants_eV": {"rev-vdW-DF2": 2.02, "r²SCAN+rVV10": 2.14, "optB88-vdW": 2.2, "RPBE": 2.15, "range": "0.18 eV, 8% of their mean size (0.18 eV without RPBE)"}, "reaction_energy_eV": {"rev-vdW-DF2": 0.18, "r²SCAN+rVV10": 0.31, "optB88-vdW": 0.23, "RPBE": 0.49, "range": "0.31 eV, 102% of their mean size (0.13 eV without RPBE)", "signs": "agree"}, "rates": {"about": "By transition-state theory, at kT/h over the highest in free energy of the top and the two sides, with no tunnelling, diffusion or count of equivalent paths. Where two fragments meet, a constant is per site, and is to be multiplied by both coverages. The adsorbate's atoms vibrate harmonically on a rigid slab, with imaginary modes and those under 50 cm⁻¹ raised to that, which understates the entropy of what is loosely bound.", "°C": [200, 300, 400], "forward": {"rev-vdW-DF2_zero_point_change_to_the_top_eV": -0.17, "rev-vdW-DF2_prefactor_over_the_top_at_300_°C_per_s": "3.9e+12", "log10_rate_constant_per_s": {"rev-vdW-DF2": [-7.2, -3.7, -1.2], "r²SCAN+rVV10": [-8.4, -4.7, -2.0], "optB88-vdW": [-9.0, -5.2, -2.5], "RPBE": [-8.5, -4.8, -2.2], "range": [1.8, 1.5, 1.3], "range_without_RPBE": [1.8, 1.5, 1.3]}}, "backward": {"rev-vdW-DF2_zero_point_change_to_the_top_eV": -0.02, "rev-vdW-DF2_prefactor_over_the_top_at_300_°C_per_s": "8.1e+13", "log10_rate_constant_per_s": {"rev-vdW-DF2": [-5.6, -2.1, 0.3], "r²SCAN+rVV10": [-5.4, -2.0, 0.4], "optB88-vdW": [-6.9, -3.2, -0.6], "RPBE": [-3.6, -0.5, 1.7], "range": [3.3, 2.7, 2.3], "range_without_RPBE": [1.5, 1.2, 1.0]}}}, "in_rev-vdW-DF2": {"apart": {"Ru(acac)2*": "Ru to 2 Ru and 2 Si; C to 1 Ru (×2)", "Ru(CH3C(O)CC(CH3)O)(acac)*": "Ru to 2 Ru and 2 Si; C to 1 Ru (×3); O to 1 Si (×2)", "H*": "H to 1 Ru"}, "along_the_path": {"before": {"eV_against_the_top_on_the_structures_mesh": -1.47, "parting_C22–H23_Å": 1.1, "bonded": "Ru to 2 Ru and 2 Si; C to 1 Ru (×3); O to 1 Si"}, "top": {"eV_against_the_top_on_the_structures_mesh": 0.0, "parting_C22–H23_Å": 1.55, "bonded": "Ru to 2 Ru and 2 Si; C to 1 Ru (×2); C to 2 Ru; H to 1 Ru; O to 1 Si"}, "after": {"eV_against_the_top_on_the_structures_mesh": -1.05, "parting_C22–H23_Å": 3.12, "bonded": "Ru to 2 Ru and 2 Si; C to 1 Ru (×3); H to 1 Ru and 1 Si; O to 1 Si"}}, "at_the_top": {"bonds_to_the_slab_Å": {"Ru1–Si(s)": [2.31, 2.57], "Ru1–Ru(s)": [2.91, 2.98], "C8–Ru(s)": [2.41], "C22–Ru(s)": [2.14, 2.19], "H23–Ru(s)": [1.7], "C24–Ru(s)": [2.23], "O29–Si(s)": [1.79]}, "own_bonds_Å": {"C2–C6": 1.5, "Ru1–O7": 2.06, "C6–O7": 1.27, "C6–C8": 1.45, "C8–C10": 1.46, "C10–C11": 1.5, "Ru1–O15": 2.09, "C10–O15": 1.26, "C16–C20": 1.5, "Ru1–O21": 2.33, "C20–O21": 1.26, "C20–C22": 1.47, "C22–C24": 1.46, "C24–C25": 1.5, "Ru1–O29": 2.14, "C24–O29": 1.42}, "bader_charge_e": -1.23, "bader_charges_e": {"Ru1": 0.49, "C2": 0.0, "C6": 0.77, "O7": -1.08, "C8": -0.14, "C10": 0.81, "C11": 0.0, "O15": -1.09, "C16": 0.0, "C20": 0.86, "O21": -1.07, "C22": -0.29, "C24": 0.34, "C25": 0.04, "O29": -1.23}, "work_function_eV": {"clean": 5.13, "with_it": 4.23}, "d_band_centre_of_the_bonded_atoms_when_clean_eV": -1.32, "largest_move_of_a_slab_atom_Å": 0.35, "wavenumbers_cm-1": "813i 41 60 72 88 93 107 114 124 137 149 150 154 169 177 191 195 211 226 238 258 268 275 284 314 367 394 417 449 475 512 532 557 580 587 599 621 671 762 796 838 871 905 930 948 980 983 989 994 994 1007 1015 1120 1158 1207 1222 1299 1334 1339 1341 1353 1366 1394 1400 1407 1416 1419 1421 1421 1429 1472 1480 1523 1706 2921 2929 2932 2934 2993 2994 2995 2999 3029 3037 3037 3039 3049", "structure_Å": "Ru1 0.00 0.00 1.92; C2 3.45 2.23 3.29; H3 3.48 2.09 4.39; H4 3.02 3.22 3.08; H5 4.49 2.19 2.92; C6 2.61 1.14 2.70; O7 1.37 1.37 2.62; C8 3.22 -0.13 2.37; H9 4.28 -0.17 2.61; C10 2.48 -1.29 2.87; C11 3.26 -2.45 3.42; H12 2.67 -3.37 3.35; H13 4.22 -2.57 2.90; H14 3.48 -2.25 4.49; O15 1.22 -1.36 2.93; C16 -3.10 2.76 3.36; H17 -3.73 3.20 2.58; H18 -3.76 2.38 4.16; H19 -2.44 3.52 3.79; C20 -2.29 1.60 2.85; O21 -1.24 1.24 3.45; C22 -2.64 0.74 1.72; H23 -4.17 0.96 1.55; C24 -2.78 -0.69 1.93; C25 -3.45 -1.25 3.15; H26 -2.77 -1.18 4.01; H27 -3.71 -2.31 3.00; H28 -4.38 -0.71 3.37; O29 -1.59 -1.40 1.62; Si(s) 0.97 0.75 -0.04; Si(s) -1.22 -1.04 -0.09; Ru(s) -1.55 1.53 -0.01; Ru(s) 1.03 -1.83 -0.19; Ru(s) 3.38 -0.13 -0.03; Ru(s) -3.91 0.03 0.15"}}, "notes": ["Whatever has over nine atoms other than H is in a wider cell than the rest. Each energy is taken against its own cell's clean slab."], "run_times": ["a search for a fragment's poses with the learned potential PET-MAD (141 atoms): 1,657 s on 16 vCPUs (Intel Xeon).", "a search for a step's saddles with the learned potential PET-MAD (141 atoms): 1,243 s on 16 vCPUs (AMD EPYC).", "rev-vdW-DF2 search for a saddle and its ends in our DFT code, with the learned potential PET-MAD choosing the steps, 2 runs (141 atoms): 1,740 to 2,509 s each on 16 vCPUs (Intel Xeon).", "rev-vdW-DF2 relaxation of a slab in our DFT code (112 atoms): 51 s on 16 vCPUs (AMD EPYC).", "rev-vdW-DF2 single point on a slab in our DFT code, with a search for lower electronic states, 3 runs (112 to 141 atoms): 32 to 483 s each on 16 vCPUs (AMD EPYC).", "r²SCAN+rVV10 single point on a slab in our DFT code, with a search for lower electronic states, 2 runs (112 to 141 atoms): 232 to 922 s each on 16 vCPUs (AMD EPYC, Intel Xeon).", "optB88-vdW single point on a slab in our DFT code, with a search for lower electronic states, 2 runs (112 to 141 atoms): 64 to 130 s each on 16 vCPUs (AMD EPYC).", "RPBE single point on a slab in our DFT code, with a search for lower electronic states, 2 runs (112 to 141 atoms): 51 to 81 s each on 16 vCPUs (AMD EPYC).", "searches for saddles and their ends with a learned potential, and not DFT (141 atoms): 10 s on one shared H100.", "rev-vdW-DF2 force constants of an adsorbate by finite differences in our DFT code, 5 runs (141 atoms): 965 to 1,369 s each on 16 vCPUs (AMD EPYC, Intel Xeon)."]}